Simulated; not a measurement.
{"formula": "BaRhSn", "space_group": "P2_1/c", "property": "Bader charges", "method": {"name": "r²SCAN, with Bader's analysis of the density", "program": "our DFT code", "known_error": "In our tests on over 100 crystals, our DFT code's and VASP's mean charges of an element differed by 0.01 e in the median, and by about 0.3 e at most, in perchlorates, where our DFT code's match a calculation with all the electrons."}, "notes": ["A Bader charge is not an oxidation state: in a salt it's usually smaller, and in an alloy it also counts how the atoms share the space.", "Our own script averages the atoms' charges, and gives any maximum of the density on a bond between two like atoms of a non-metal or metalloid to those atoms.", "Electrons between the atoms, as in an electride, count as an atom's unless the density has a maximum there.", "The values leave out spin–orbit coupling."], "values": {"mean_charges_e": {"Ba": 1.25, "Rh": -1.03, "Sn": -0.22}, "mean_basin_volumes_Å3": {"Ba": 29.0, "Rh": 27.1, "Sn": 31.8}}, "structure": {"cell": {"a": 6.767, "b": 7.179, "c": 8.655, "beta": 123.21}, "sites": [["Ba", "4e", 0.2026, 0.1395, 0.4153], ["Rh", "4e", 0.3779, 0.6126, 0.3297], ["Sn", "4e", 0.2983, 0.6343, 0.5916]], "relaxed_in": "r²SCAN", "starting_structure": "a calculated one from the Open Quantum Materials Database"}, "ground_state": {"method": "r²SCAN", "program": "our DFT code", "energy_above_hull_meV_per_atom": 0, "magnetic_order": "none"}, "run_times": {"this_property": ["Our DFT code, r²SCAN single point with Bader charges (12 atoms, 280 k-points): 17 s on 16 vCPUs (AMD EPYC)."]}}